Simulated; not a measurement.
{"formula": "TlCuHfTe2Se", "space_group": "Cmcm", "property": "orbital make-up of the electronic states", "method": {"name": "r²SCAN+rVV10, with Löwdin's projections of the states", "program": "our DFT code", "known_error": "In our tests on 61 crystals, our DFT code and VASP agreed within 0.05 eV on a centre and 1 point on a share nine times in ten, but another choice of orbitals often changes a share by 10 to 60% of itself, and typically moves a centre by 0.1 eV, or by 0.3 for an early metal's d and 0.7 for a metal's p."}, "notes": ["Our DFT code projects the states on free atoms' orbitals, made orthogonal by Löwdin's method, and our own script averages over energy, so counts and shares are approximate.", "A shell's centre is the mean energy of the middle 80% of its filled states, over all its element's atoms, and its marks are the means around their 10% and 90% points. Its count includes its share of the bonds, so a formally empty shell has one too.", "Energies are from the valence-band top, and states are counted down to −12 eV, or −17 for Tl 6s, Tl 6p, Hf 5d, Te 5s, Te 5p and Se 4p. A shell may have gaps between its marks, so its centre is a mean and needn't be a level. Weight in a distant band can pull a mark far out, and the centre too.", "The shares of the highest filled and the lowest empty state are means over any states that are degenerate with them. Those within 0.3 eV can differ, since a flatter band nearby can outweigh that state.", "The rest of the states lies in shells that aren't named, such as most elements' outer s, or in no orbital, as between the atoms. Most metals' empty p shells aren't projected on, so their neighbours' counts and shares take in part of that weight.", "The remaining notes are on the crystal's structure and ground state.", "The ground state's two gaps alone don't show whether spin–orbit coupling has inverted the bands.", "r²SCAN+rVV10 puts Cu's and Ag's filled d levels too high, so such a compound's gap is typically 0.6 to 1.1 eV too narrow, and can close."], "structure": {"cell": {"a": 4.001, "b": 15.091, "c": 10.294}, "sites": [["Tl", "4c", 0, 0.2644, 0.25], ["Cu", "4c", 0, 0.5325, 0.25], ["Hf", "4a", 0, 0, 0], ["Te", "8f", 0, 0.3657, 0.5494], ["Se", "4c", 0, 0.9404, 0.25]], "relaxed_in": "r²SCAN+rVV10", "starting_structure": "a calculated one from the Open Quantum Materials Database"}, "values": {"filled_shells": {"Tl 6s": {"electrons_per_atom": 1.9, "centre_eV": -5.41, "lower_mark_eV": -6.9, "upper_mark_eV": -2.2}, "Tl 6p": {"electrons_per_atom": 1.1, "centre_eV": null, "lower_mark_eV": null, "upper_mark_eV": -1.5}, "Cu 3d": {"electrons_per_atom": 9.7, "centre_eV": -2.74, "lower_mark_eV": -4.0, "upper_mark_eV": -1.4}, "Hf 5d": {"electrons_per_atom": 2.8, "centre_eV": null, "lower_mark_eV": null, "upper_mark_eV": -1.3}, "Te 5s": {"electrons_per_atom": 1.7, "centre_eV": -11.51, "lower_mark_eV": -12.1, "upper_mark_eV": -8.0}, "Te 5p": {"electrons_per_atom": 4.5, "centre_eV": -2.95, "lower_mark_eV": -5.4, "upper_mark_eV": -1.0}, "Se 4p": {"electrons_per_atom": 4.7, "centre_eV": -3.82, "lower_mark_eV": -5.8, "upper_mark_eV": -1.1}}, "shares_within_0.3_eV_of_the_valence_band_top_percent": {"Te 5p": 43, "Se 4p": 26, "Cu 3d": 22, "Hf 5d": 6, "Tl 6p": 1, "the rest": 1}, "shares_within_0.3_eV_of_the_conduction_band_bottom_percent": {"Hf 5d": 74, "Te 5p": 11, "Tl 6p": 3, "Cu 3d": 2, "Se 4p": 1, "Te 5s": 1, "Tl 6s": 1, "the rest": 7}, "shares_of_the_highest_filled_state_percent": {"Te 5p": 49, "Se 4p": 27, "Cu 3d": 20, "Tl 6p": 3, "the rest": 1}, "shares_of_the_lowest_empty_state_percent": {"Hf 5d": 85, "Tl 6p": 5, "Te 5p": 5, "Cu 3d": 1, "the rest": 4}}, "ground_state": {"method": "r²SCAN+rVV10", "program": "our DFT code", "energy_above_hull_meV_per_atom": 5, "magnetic_order": "none"}, "notes_on_the_results": {"notes": ["Part of Tl 6p lies far down, among the s bands, which pull its lower mark down to −12.4 eV, and can pull its centre too, which comes out at −5.38 eV, so neither is given as a value.", "Part of Hf 5d lies far down, among the s bands, which pull its lower mark down to −9.2 eV, and can pull its centre too, which comes out at −3.47 eV, so neither is given as a value.", "These states are calculated without spin–orbit coupling, which would split Hf 5d, Se 4p, Te 5p and Tl 6p, and could mix or swap the make-up of the band edges."]}, "run_times": {"this_property": ["Our DFT code, r²SCAN+rVV10 single point with density of states (12 atoms, 192 k-points, 1,176-point k-mesh for the density of states): 89 s on 16 vCPUs (Intel Xeon)."]}}